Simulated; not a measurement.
{"formula": "Ni21Zn2B20", "space_group": "I4/mmm", "property": "vacancy", "of": {"defect": "Zn vacancy", "charge": 0}, "method": {"name": "r²SCAN supercell, relaxed in a fixed cell", "program": "dft", "known_error": "In 25 pure metals the vacancy's energy was 0.3 eV from the measured one on average and up to 1.1 eV off; no alloy or metallic compound was checked, and of magnetic compounds only two oxides, whose O vacancies were 0.3 and 0.9 eV too high."}, "notes": ["It is in a supercell of 86 atoms that repeats every 8.7 Å.", "In the compound the chemical potential of Zn is at most its element's, and wherever it is lower, the vacancy costs less by as much."], "structure": {"cell": {"a": 7.139, "c": 14.147}, "sites": [["Ni", "2a", 0, 0, 0], ["Ni", "4d", 0, 0.5, 0.25], ["Ni", "4e", 0, 0, 0.3615], ["Ni", "8f", 0.25, 0.25, 0.25], ["Ni", "8j", 0.2403, 0.5, 0], ["Ni", "16n", 0, 0.2997, 0.1007], ["Zn", "4e", 0, 0, 0.1896], ["B", "8h", 0.2017, 0.2017, 0], ["B", "16m", 0.2065, 0.2065, 0.3942], ["B", "16n", 0, 0.3003, 0.3453]], "relaxed_in": "r²SCAN", "starting_structure": "a measured one from the Crystallography Open Database"}, "values": {"formation_energy_with_its_atom_put_in_its_element_eV": 1.07, "the_same_with_no_atom_moved_eV": 1.19, "element_as": "hcp Zn (space group P6_3/mmc)", "change_of_net_moment_muB": 0.0}, "ground_state": {"method": "r²SCAN", "program": "dft", "energy_above_hull_meV_per_atom": 0, "magnetic_order": "none"}, "notes_on_the_results": {"notes": ["Relaxing moves the nearest atoms: 10 Ni by between 0.02 Å inwards and 0.13 Å outwards.", "A learned potential (PET-OMat) gave DFT its first guess, and found no other low minimum by pushing the atoms around this vacancy."]}, "run_times": {"this_property": ["The learned potential PET-OMat, relaxations of a supercell with a vacancy (85 atoms, 1 defect position): 72 s on 16 vCPUs (AMD EPYC).", "r²SCAN relaxation in a fixed cell, 2 runs (3×3×3 k-mesh, 5 steps): 1.9 min (86 atoms) and 2.9 min (85 atoms) on 16 vCPUs (Intel Xeon).", "r²SCAN single point, 5 runs: from 51 s (85 atoms, 3×3×3 k-mesh) to 4.2 min (43 atoms, 384 k-points) on 16 vCPUs (Intel Xeon), summing to 12 min.", "r²SCAN single point (43 atoms, 54 k-points): 41 s on 4 vCPUs (Intel Xeon).", "Together these used 4.8 vCPU-hours.", "Its runs, timed or not, include those on the perfect crystal, but not any shared ones behind its element's energy."]}}